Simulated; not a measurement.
{"formula": "Y3Ge4", "space_group": "Cmcm", "property": "orbital make-up of the electronic states", "method": {"name": "r²SCAN, with Löwdin's projections of the states", "program": "our DFT code", "known_error": "In our tests on 61 crystals, our DFT code and VASP agreed within 0.05 eV on a centre and 1 point on a share nine times in ten, but another choice of orbitals often changes a share by 10 to 60% of itself, and typically moves a centre by 0.1 eV, or by 0.3 for an early metal's d and 0.7 for a metal's p."}, "notes": ["Our DFT code projects the states on free atoms' orbitals, made orthogonal by Löwdin's method, and our own script averages over energy, so counts and shares are approximate.", "A shell's centre is the mean energy of the middle 80% of its filled states, over all its element's atoms, and its marks are the means around their 10% and 90% points. Its count includes its share of the bonds, so a formally empty shell has one too.", "Energies are from the Fermi level, and states are counted down to −17 eV. A shell may have gaps between its marks, so its centre is a mean and needn't be a level. Weight in a distant band can pull a mark far out, and the centre too.", "Densities of states are of both spins, and are converged to about 5%, except beside narrow peaks and in dips. Those at the Fermi level are averaged over about 0.1 eV, so beside a steep edge they take in its tail.", "The rest of the states lies in shells that aren't named, such as most elements' outer s, or in no orbital, as between the atoms. Most metals' empty p shells aren't projected on, so their neighbours' counts and shares take in part of that weight.", "The d shell of Y is wide enough to take in part of the neighbours' states, so its weight in the filled states and at the Fermi level can be too high."], "values": {"filled_shells": {"Y 4d": {"electrons_per_atom": 2.1, "centre_eV": -2.28, "lower_mark_eV": -7.9, "upper_mark_eV": -0.4}, "Ge 4s": {"electrons_per_atom": 1.4, "centre_eV": -8.37, "lower_mark_eV": -10.6, "upper_mark_eV": -3.8}, "Ge 4p": {"electrons_per_atom": 2.9, "centre_eV": -2.6, "lower_mark_eV": -6.5, "upper_mark_eV": -0.9}}, "states_at_the_fermi_level_per_eV_per_atom": 0.28, "mean_states_per_eV_per_atom_in_ranges_from_the_fermi_level": {"−1.5 to 0 eV": 0.56, "−0.3 to 0 eV": 0.32, "0 to 0.3 eV": 0.26, "0 to 1.5 eV": 0.35}, "shares_at_the_fermi_level_percent": {"Y 4d": 62, "Ge 4p": 30, "Ge 4s": 4, "the rest": 5}, "states_at_the_fermi_level_per_eV_per_atom_of_its_element": {"Y 4d": 0.4, "Ge 4s": 0.019, "Ge 4p": 0.15}}, "structure": {"cell": {"a": 4.075, "b": 10.672, "c": 14.267}, "sites": [["Y", "4c", 0, 0.0461, 0.25], ["Y", "8f", 0, 0.3309, 0.0965], ["Ge", "4a", 0, 0, 0], ["Ge", "4c", 0, 0.7731, 0.25], ["Ge", "8f", 0, 0.3797, 0.6091]], "relaxed_in": "r²SCAN", "starting_structure": "a calculated one from the Materials Project"}, "ground_state": {"method": "r²SCAN", "program": "our DFT code", "energy_above_hull_meV_per_atom": 0, "magnetic_order": "none"}, "notes_on_the_results": {"notes": ["Within 1.5 eV of the Fermi level the density of states, per eV and atom and averaged over about 0.1 eV, is highest (0.97) at the lower end of that range. Within 1.5 eV of the Fermi level it is lowest (0.22) at +0.45 eV."]}, "run_times": {"this_property": ["Our DFT code, r²SCAN single point with density of states (14 atoms, 243 k-points, 1,445-point k-mesh for the density of states): 64 s on 16 vCPUs (Intel Xeon)."]}}